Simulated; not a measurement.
{"material": "amorphous SiO₂/largely crystalline HfO₂ with an oxide layer of 75% Li and 25% Ba", "family": "dipole layers between amorphous silica and largely crystalline hafnia", "design": {"dopant": "Li", "codopant": "Ba", "share": 25}, "added_cations_1e14_per_cm2": {"Ba": 1.81, "Li": 5.44}, "method": "Learned potentials made this structure. NEP89 quenched the two films, and PET-MAD relaxed them, and then, with every mass set to 25 u, melted the middle of the stack at 5000 K, held it at 3200 K for 4.5 ps, cooled it to 1400 K in 9 ps and then to 100 K, and relaxed it. r²SCAN at 500 eV (PAW, Γ point, dipole correction) then relaxed it for up to 12 steps, towards 0.12 eV/Å. Atoms tagged 0 stayed where the potentials put them, and those tagged 2 moved as one body. The undoped stacks' and crystalline oxides' values were calculated beforehand in the DFT code, with the same PAW files. A threshold shift is the vacuum step of a blank, which is the same stack with a layer of HfO₂, less this stack's.", "check_against_measurements": "This method missed its check: for six elements, differences between mean shifts were 0.32 V off, where 0.25 was allowed and predicting no change gives 0.44. That supports a large change's direction, and not its size. The other quantities are unchecked. No measured shift was compared for Ba. No measured shift was compared for Li.", "limits": "There is no silicon channel, gate metal or fixed charge, and the layer was put at the interface by hand. The potentials have no explicit long-range electrostatics. PET-MAD's energies favour large dipoles more than r²SCAN's do, so it probably exaggerates differences between layers. The slab's free faces can set its gap. The melt's height is fixed by an assumed volume for each oxide, which the added thickness mostly repeats.", "note": "This is one small glass. Its step scatters from glass to glass by 0.6 to 1.2 V, depending on the layer, so only the mean of many is a prediction. A state's shares are as the DFT code divides it among the atoms, and another division would give other shares.", "zero_of_the_shifts": "The blank only adds HfO₂ to HfO₂, which should shift nothing, yet its vacuum step lies 0.26 ± 0.05 V from that of the stack with no layer, for an unknown cause. So the zero of these shifts is unsure by about that much, and those from the blank were mostly more negative than the measured ones.", "threshold_shift_of_all_cells_V": {"mean": -1.077, "standard_error": 0.077, "cells": 126, "mean_from_the_stack_with_no_layer": -0.805}, "r2SCAN": {"vacuum_step_hafnia_less_silica_eV": 0.169, "slab_gap_eV": 4.009, "highest_filled_state_shares": {"Si": 0.0, "O": 0.95, "Hf": 0.04, "Li": 0.0, "Ba": 0.0}, "lowest_empty_state_shares": {"Si": 0.23, "O": 0.67, "Hf": 0.02, "Li": 0.06, "Ba": 0.03}, "threshold_shift_V": -2.086, "largest_force_left_eV_per_angstrom": 0.051, "dopants": {"Ba": {"effective_coordination_number": 4.42, "oxygen_bond_angstrom": 2.645, "share_of_its_oxygens_on_Si": 0.67, "share_of_its_oxygens_on_Hf": 0.33}, "Li": {"effective_coordination_number": 3.38, "oxygen_bond_angstrom": 2.022, "share_of_its_oxygens_on_Si": 0.75, "share_of_its_oxygens_on_Hf": 0.35}}, "Si_O_Si_bridges": 43, "oxygens_on_one_Si": 10, "O_O_bonds": 0}, "structure_from_the_learned_potentials": {"cell_angstrom": [10.5, 10.5, 28.0], "elements": "Si Si O O Si O Si O O O O O Si O O O Si O O O O Si O O Si O O O O O Si O O O O O O Si O O Si O O O Si O O O O O O Si O Si O O O Si O Si Si O Si Si Si Si Si O Si O Si O O O O Hf O Hf O O Hf O O Hf Hf Hf O Hf Hf O Hf O O O O O O O O Hf Hf O O O Hf Hf O Hf O O O O O Hf O O Hf Hf O O O Hf O O O O O Hf O O O Hf Hf O O O O Hf Hf Hf O O O O Li Ba Li Li O Li Li O O Li Ba O O", "tags": "1110110010101001010011110011100110001110111001110010000001111010000001102221222211111211211112222121222122122211211222111121112111222122112121211111111111111", "positions_angstrom": [[1.703, 8.52, 15.263], [1.377, 4.98, 11.315], [9.682, 7.707, 9.899], [8.092, 8.083, 7.764], [0.288, 3.014, 9.094], [0.411, 7.531, 15.301], [3.524, 4.917, 7.79], [3.116, 3.634, 6.845], [1.708, 9.29, 10.092], [4.098, 6.416, 5.298], [4.432, 3.323, 11.449], [0.769, 2.7, 5.869], [2.493, 0.446, 14.092], [2.774, 8.664, 6.268], [2.64, 6.227, 7.431], [7.693, 1.423, 9.667], [5.498, 5.743, 5.93], [0.857, 4.383, 9.853], [1.29, 6.825, 5.342], [4.812, 10.078, 5.862], [4.314, 9.319, 10.679], [4.272, 4.768, 10.692], [0.408, 6.234, 11.635], [5.537, 9.117, 13.178], [6.309, 0.128, 6.056], [5.06, 5.32, 7.437], [9.674, 8.381, 12.447], [2.96, 5.506, 11.364], [3.588, 4.421, 9.281], [6.863, 2.955, 7.499], [2.055, 2.389, 6.825], [5.227, 2.057, 9.316], [5.217, 0.95, 11.869], [10.346, 6.828, 7.683], [1.585, 2.335, 8.383], [8.13, 5.674, 8.777], [1.706, 1.844, 13.742], [8.468, 2.264, 10.821], [3.073, 1.12, 10.382], [6.619, 6.899, 5.874], [1.785, 3.493, 14.047], [10.069, 2.243, 10.323], [8.174, 6.278, 11.382], [3.594, 10.123, 8.297], [2.75, 7.057, 6.037], [7.844, 3.781, 10.621], [5.773, 5.428, 10.506], [8.527, 1.812, 12.327], [6.418, 1.572, 5.297], [9.166, 7.465, 5.442], [3.225, 4.06, 14.372], [3.431, 10.082, 6.691], [10.021, 4.987, 5.932], [7.791, 7.989, 6.157], [2.642, 0.963, 6.327], [6.151, 4.342, 5.323], [6.517, 0.387, 7.641], [4.609, 9.889, 12.183], [1.258, 9.908, 14.463], [3.08, 10.036, 9.844], [4.471, 1.848, 10.72], [9.66, 3.036, 7.852], [7.432, 5.29, 10.297], [9.029, 7.041, 8.604], [10.364, 6.546, 6.072], [6.956, 3.012, 5.866], [6.589, 1.735, 8.527], [8.534, 3.008, 5.47], [9.867, 3.431, 6.277], [9.586, 2.081, 17.054], [9.568, 7.171, 11.466], [7.341, 9.453, 5.604], [5.975, 7.411, 22.697], [8.368, 9.16, 20.69], [3.168, 0.41, 22.644], [5.612, 3.993, 17.581], [5.646, 2.161, 20.886], [9.784, 0.407, 21.175], [5.975, 0.412, 22.697], [3.118, 9.162, 20.688], [0.304, 7.331, 17.4], [1.783, 3.88, 18.732], [4.254, 3.95, 19.083], [2.934, 2.122, 18.545], [0.406, 3.825, 17.216], [7.119, 9.16, 22.274], [3.066, 7.818, 14.9], [8.15, 2.184, 18.498], [4.533, 7.411, 21.17], [4.368, 2.318, 17.093], [3.06, 9.174, 18.55], [0.602, 3.947, 15.072], [1.566, 2.052, 16.996], [5.646, 5.66, 20.885], [3.117, 2.162, 20.688], [0.726, 0.408, 22.7], [3.117, 5.664, 20.688], [4.258, 0.432, 18.988], [8.416, 3.912, 22.649], [8.213, 5.621, 18.56], [1.871, 5.658, 22.275], [5.975, 3.912, 22.699], [0.396, 9.16, 20.887], [1.582, 5.666, 16.976], [7.12, 5.66, 22.275], [1.87, 2.159, 22.275], [6.799, 5.616, 17.038], [7.12, 2.16, 22.275], [0.725, 3.909, 22.703], [3.166, 3.911, 22.643], [4.546, 9.144, 17.093], [1.788, 7.456, 18.786], [8.367, 2.162, 20.691], [5.674, 7.353, 17.464], [3.695, 0.549, 15.104], [3.167, 7.411, 22.646], [9.783, 7.408, 21.175], [4.534, 3.912, 21.171], [6.99, 7.371, 18.96], [9.547, 3.896, 18.93], [4.3, 5.675, 17.058], [2.883, 5.668, 18.563], [0.395, 5.659, 20.888], [7.015, 3.941, 19.011], [9.589, 5.635, 16.994], [9.502, 7.365, 18.995], [0.395, 2.159, 20.89], [5.532, 0.563, 16.996], [6.833, 2.516, 16.934], [1.758, 0.32, 18.836], [0.727, 7.409, 22.7], [1.872, 9.158, 22.274], [9.783, 3.908, 21.176], [6.358, 0.477, 15.284], [8.416, 7.411, 22.65], [8.416, 0.409, 22.648], [7.095, 8.603, 16.756], [8.138, 9.105, 18.474], [4.535, 0.412, 21.172], [0.309, 0.435, 17.478], [5.645, 9.162, 20.884], [9.507, 0.441, 19.048], [8.367, 5.663, 20.69], [9.68, 9.213, 17.129], [3.132, 5.827, 15.401], [5.493, 2.482, 14.101], [4.482, 9.158, 14.86], [1.022, 7.957, 9.111], [7.039, 0.359, 18.39], [10.468, 2.152, 12.466], [1.055, 9.168, 11.931], [4.287, 7.417, 19.031], [1.177, 3.895, 12.502], [10.399, 5.732, 15.084], [7.998, 9.417, 14.263], [1.706, 9.131, 16.849], [3.057, 10.202, 12.728]]}, "structure_after_r2SCAN": {"cell_angstrom": [10.5, 10.5, 28.0], "elements": "Si Si O O Si O Si O O O O O Si O O O Si O O O O Si O O Si O O O O O Si O O O O O O Si O O Si O O O Si O O O O O O Si O Si O O O Si O Si Si O Si Si Si Si Si O Si O Si O O O O Hf O Hf O O Hf O O Hf Hf Hf O Hf Hf O Hf O O O O O O O O Hf Hf O O O Hf Hf O Hf O O O O O Hf O O Hf Hf O O O Hf O O O O O Hf O O O Hf Hf O O O O Hf Hf Hf O O O O Li Ba Li Li O Li Li O O Li Ba O O", "tags": "1110110010101001010011110011100110001110111001110010000001111010000001102221222211111211211112222121222122122211211222111121112111222122112121211111111111111", "positions_angstrom": [[1.895, 8.408, 15.219], [1.386, 4.963, 11.306], [9.682, 7.694, 9.899], [8.092, 8.083, 7.764], [0.292, 3.015, 9.091], [0.664, 7.35, 15.298], [3.524, 4.917, 7.79], [3.116, 3.634, 6.845], [1.721, 9.245, 10.058], [4.098, 6.416, 5.298], [4.401, 3.294, 11.442], [0.769, 2.7, 5.869], [2.472, 0.357, 13.977], [2.774, 8.664, 6.268], [2.64, 6.227, 7.431], [7.72, 1.418, 9.633], [5.498, 5.743, 5.93], [0.857, 4.387, 9.833], [1.29, 6.825, 5.342], [4.812, 10.078, 5.862], [4.346, 9.299, 10.626], [4.274, 4.74, 10.699], [0.424, 6.22, 11.61], [5.566, 9.077, 13.125], [6.309, 0.128, 6.056], [5.06, 5.32, 7.437], [9.71, 8.36, 12.438], [2.963, 5.493, 11.353], [3.598, 4.417, 9.274], [6.863, 2.955, 7.499], [2.055, 2.389, 6.825], [5.238, 2.039, 9.337], [5.164, 0.913, 11.89], [10.346, 6.828, 7.683], [1.585, 2.335, 8.383], [8.13, 5.674, 8.777], [1.658, 1.746, 13.624], [8.493, 2.229, 10.805], [3.061, 1.099, 10.363], [6.619, 6.899, 5.874], [1.795, 3.392, 13.985], [10.093, 2.219, 10.306], [8.191, 6.25, 11.386], [3.594, 10.123, 8.297], [2.75, 7.057, 6.037], [7.882, 3.758, 10.626], [5.79, 5.378, 10.51], [8.572, 1.723, 12.29], [6.418, 1.572, 5.297], [9.166, 7.465, 5.442], [3.241, 3.945, 14.294], [3.431, 10.082, 6.691], [10.021, 4.987, 5.932], [7.791, 7.989, 6.157], [2.642, 0.963, 6.327], [6.151, 4.342, 5.323], [6.517, 0.387, 7.641], [4.6, 9.827, 12.155], [1.309, 9.8, 14.486], [3.085, 10.013, 9.841], [4.456, 1.819, 10.732], [9.66, 3.036, 7.852], [7.449, 5.262, 10.301], [9.029, 7.041, 8.604], [10.364, 6.546, 6.072], [6.956, 3.012, 5.866], [6.589, 1.735, 8.527], [8.534, 3.008, 5.47], [9.867, 3.431, 6.277], [9.907, 1.915, 17.044], [9.581, 7.149, 11.465], [7.341, 9.453, 5.604], [6.344, 7.258, 22.693], [8.736, 9.007, 20.686], [3.536, 0.257, 22.641], [5.976, 3.829, 17.587], [6.015, 2.008, 20.882], [10.153, 0.254, 21.171], [6.343, 0.258, 22.694], [3.487, 9.009, 20.684], [0.64, 7.173, 17.399], [2.141, 3.732, 18.726], [4.619, 3.799, 19.064], [3.269, 1.975, 18.528], [0.726, 3.674, 17.228], [7.488, 9.007, 22.271], [3.263, 7.782, 14.767], [8.532, 2.034, 18.529], [4.902, 7.258, 21.167], [4.701, 2.14, 17.075], [3.374, 9.012, 18.539], [0.673, 3.819, 15.07], [1.888, 1.93, 16.986], [6.015, 5.507, 20.881], [3.486, 2.009, 20.684], [1.094, 0.254, 22.697], [3.486, 5.511, 20.684], [4.622, 0.278, 18.978], [8.784, 3.759, 22.645], [8.548, 5.486, 18.569], [2.24, 5.505, 22.272], [6.343, 3.759, 22.695], [0.764, 9.006, 20.884], [1.907, 5.502, 16.97], [7.489, 5.507, 22.272], [2.239, 2.006, 22.271], [7.131, 5.482, 17.036], [7.488, 2.007, 22.272], [1.094, 3.756, 22.699], [3.535, 3.758, 22.64], [4.799, 8.995, 17.07], [2.145, 7.301, 18.764], [8.736, 2.009, 20.687], [6.001, 7.221, 17.462], [3.712, 0.529, 14.912], [3.536, 7.258, 22.643], [10.152, 7.255, 21.172], [4.903, 3.759, 21.167], [7.35, 7.227, 18.934], [9.913, 3.746, 18.927], [4.629, 5.518, 17.017], [3.239, 5.506, 18.544], [0.764, 5.506, 20.885], [7.378, 3.802, 19.002], [9.894, 5.503, 17.006], [9.864, 7.216, 19.003], [0.763, 2.006, 20.886], [5.93, 0.386, 17.155], [7.163, 2.286, 17.009], [2.121, 0.169, 18.785], [1.096, 7.256, 22.696], [2.24, 9.004, 22.27], [10.152, 3.755, 21.172], [6.376, 0.332, 15.296], [8.785, 7.258, 22.646], [8.785, 0.256, 22.644], [7.343, 8.611, 16.811], [8.504, 8.959, 18.504], [4.903, 0.259, 21.168], [0.648, 0.277, 17.443], [6.014, 9.008, 20.881], [9.902, 0.294, 19.044], [8.736, 5.51, 20.686], [9.994, 9.056, 17.134], [3.293, 5.722, 15.378], [5.396, 2.368, 14.24], [4.642, 9.229, 14.908], [1.015, 7.918, 9.116], [7.431, 0.219, 18.522], [10.486, 2.065, 12.42], [1.155, 9.079, 11.936], [4.651, 7.257, 19.018], [1.17, 3.86, 12.469], [10.477, 5.596, 15.127], [8.05, 9.436, 14.195], [1.992, 8.972, 16.816], [2.995, 10.068, 12.618]]}, "run_times": ["melt and quench of 2 cells with the learned potential PET-MAD, 64 runs (157 atoms): 1,957 to 4,808 s each on 4 vCPUs (AMD EPYC, Intel Xeon).", "r²SCAN relaxation, 126 runs (157 atoms): 85 to 944 s each on 16 vCPUs (AMD EPYC, Intel Xeon).", "HSE06 single point, 4 runs (157 atoms): 383 to 562 s each on 16 vCPUs (AMD EPYC)."]}